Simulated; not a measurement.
{"formula": "Zn3In2O6", "space_group": "P1", "property": "relaxed structure and formation energy", "method": {"name": "r²SCAN", "program": "dft", "known_error": "On oxides and halides in our tests, it missed measured formation enthalpies by 0.07 eV per atom and volumes by 1% on average. Its competing phases and elements may have used any of our builds. Put on one zero, their energies agreed within 0.13 meV per atom in nine of ten, but about one magnetic run in fifty ended in another state."}, "notes": ["The hull is built from a list of measured and predicted phases of these elements, in the same method. Most of those were relaxed by a learned potential and then loosely by DFT, which in a few left the potential's cell as it was.", "A label such as Zn1 counts that element's sites, in the structure's order.", "The formation energy is relative to hcp Zn, tetragonal In and O₂ molecules.", "The gap of an oxide of Zn, Cd, In or tetravalent Sn in r²SCAN is often half the real one."], "values": {"formation_energy_eV_per_atom": -1.692, "energy_above_hull_meV_per_atom": 42, "cohesive_energy_eV_per_atom": 4.08, "band_gap_eV": 1.22, "gap_is_direct": true, "least_direct_gap_eV": 1.22, "density_g_per_cm3": 6.26, "volume_Å3_per_atom": 12.58, "magnetic_order": "none", "dimensions_of_bonding": 3, "is_polar": true, "nearest_neighbours_Å": {"Zn–O": 1.89, "In–O": 2.01}, "neighbours": {"Zn1 and Zn7": "5 O (4 at 1.97 to 2.03 and 1 at 2.57 to 2.71 Å)", "Zn2 and Zn6": "4 O at 1.95 to 2.03 Å [ZnO₄ tetrahedron, angles 106 to 113°]", "Zn3 and Zn8": "4 O at 1.92 to 2.00 Å [ZnO₄ tetrahedron, angles 102 to 114°]", "Zn4 and Zn9": "5 O (4 at 1.89 to 2.11 and 1 at 2.51 to 2.52 Å) [distorted ZnO₅ trigonal bipyramid]", "Zn5, Zn11 and Zn12": "4 O at 1.96 to 2.05 Å [ZnO₄ tetrahedron, angles 104 to 115°]", "Zn10": "5 O at 1.90 to 2.31 Å [ZnO₅ trigonal bipyramid]", "In1, In4 and In6": "5 O at 2.01 to 2.34 Å [InO₅ trigonal bipyramid]", "In2, In3, In7 and In8": "6 O at 2.18 to 2.23 Å [InO₆ octahedron, angles 79 to 101°]", "In5": "5 O (4 at 2.04 to 2.08 and 1 at 2.89 Å) [InO₄ tetrahedron, angles 103 to 116°]", "O1": "3 Zn (1 at 1.89, 1 at 1.90 and 1 at 2.57 Å) and 1 In at 2.01 Å", "O2 and O8": "2 Zn at 1.95 Å and 2 In at 2.07 to 2.30 Å", "O3, O5, O16 and O18": "3 Zn at 1.98 to 2.11 Å and 1 In at 2.06 to 2.19 Å", "O4 and O15": "4 Zn at 1.98 to 2.01 Å", "O6": "3 Zn (1 at 1.97, 1 at 2.00 and 1 at 2.01 Å) and 1 In at 2.19 Å", "O7 and O19": "2 Zn (1 at 1.92 to 1.93 and 1 at 2.51 to 2.52 Å) and 2 In at 2.04 to 2.05 Å", "O9, O10, O12, O21, O22, O23 and O24": "1 Zn at 1.95 to 2.02 Å and 3 In at 2.18 to 2.22 Å", "O11": "4 In at 2.08 to 2.23 Å", "O13": "3 Zn (1 at 1.96, 1 at 1.97 and 1 at 1.98 Å) and 2 In at 2.34 and 2.89 Å", "O14": "3 Zn (1 at 1.90, 1 at 1.91 and 1 at 2.71 Å) and 1 In at 2.02 Å", "O17": "3 Zn (1 at 1.97, 1 at 1.98 and 1 at 2.22 Å) and 1 In at 2.04 Å", "O20": "3 Zn (1 at 1.92, 1 at 1.93 and 1 at 2.31 Å) and 1 In at 2.04 Å"}, "shortest_distances_of_other_pairs_Å": {"Zn–Zn": 3.15, "Zn–In": 3.18, "In–In": 3.3}, "lowest_mixture_of_other_formulas": [{"formula": "ZnO", "space_group": "P6_3mc", "share_of_atoms": 0.545, "formation_energy_eV_per_atom": -1.636, "structure_is_from": "the Materials Project"}, {"formula": "In2O3", "space_group": "Ia-3", "share_of_atoms": 0.455, "formation_energy_eV_per_atom": -1.851, "structure_is_from": "the Materials Project"}], "energy_above_that_mixture_meV_per_atom": 42}, "measured": ["Measured on In2O3(ZnO)3 (lamellar, wurtzite-type ZnO slabs interspersed with InO3 lamella, R-3m): band gap 2.6 eV."], "structure": {"cell": {"a": 5.816, "b": 6.728, "c": 14.282, "alpha": 83.35, "beta": 85.96, "gamma": 90.04}, "sites": [["Zn", "1a", 0, 0, 0], ["Zn", "1a", -0.0005, 0.488, 0.01], ["Zn", "1a", 0.0608, 0.1035, 0.6078], ["Zn", "1a", 0.1931, 0.7892, 0.8185], ["Zn", "1a", 0.262, 0.8922, 0.4332], ["Zn", "1a", 0.2618, 0.3894, 0.4301], ["Zn", "1a", 0.5024, 0.2494, 1.0027], ["Zn", "1a", 0.5632, 0.338, 0.6098], ["Zn", "1a", 0.6986, 0.5472, 0.8173], ["Zn", "1a", 0.701, 0.0471, 0.8123], ["Zn", "1a", 0.7562, 0.6412, 0.4349], ["Zn", "1a", 0.7611, 0.1413, 0.4315], ["In", "1a", 0.061, 0.5842, 0.6258], ["In", "1a", 0.126, 0.6946, 0.2216], ["In", "1a", 0.1321, 0.1923, 0.2179], ["In", "1a", 0.2029, 0.2886, 0.8136], ["In", "1a", 0.5002, 0.7478, 1.0002], ["In", "1a", 0.5611, 0.8534, 0.6311], ["In", "1a", 0.6303, 0.4409, 0.2228], ["In", "1a", 0.6325, 0.9461, 0.2189], ["O", "1a", 0.0258, 0.0299, 0.8182], ["O", "1a", 0.031, 0.5566, 0.7855], ["O", "1a", 0.0887, 0.6281, 0.4737], ["O", "1a", 0.0873, 0.1336, 0.4677], ["O", "1a", 0.1611, 0.7468, 0.9673], ["O", "1a", 0.1743, 0.2596, 0.9685], ["O", "1a", 0.2102, 0.853, 0.6413], ["O", "1a", 0.2365, 0.318, 0.6514], ["O", "1a", 0.2832, 0.4263, 0.2924], ["O", "1a", 0.286, 0.9247, 0.2941], ["O", "1a", 0.4762, 0.7104, 0.1472], ["O", "1a", 0.4776, 0.214, 0.144], ["O", "1a", 0.5307, 0.7997, 0.796], ["O", "1a", 0.5497, 0.2984, 0.8111], ["O", "1a", 0.5856, 0.38, 0.4685], ["O", "1a", 0.5874, 0.8835, 0.4761], ["O", "1a", 0.6736, 0.0131, 0.9688], ["O", "1a", 0.6848, 0.5021, 0.9657], ["O", "1a", 0.7087, 0.5777, 0.6396], ["O", "1a", 0.7393, 0.1047, 0.6496], ["O", "1a", 0.7814, 0.6776, 0.2956], ["O", "1a", 0.786, 0.1729, 0.2932], ["O", "1a", 0.9738, 0.4625, 0.1477], ["O", "1a", 0.9788, 0.9605, 0.1428]], "relaxed_in": "r²SCAN", "before_relaxation": {"source": "a calculated one from the Materials Project", "space_group": "P1", "cell": {"a": 5.896, "b": 6.815, "c": 14.448, "alpha": 83.31, "beta": 86, "gamma": 89.97}, "sites": [["Zn", "1a", 0, 0, 0], ["Zn", "1a", 0.0011, 0.4904, 0.0023], ["Zn", "1a", 0.0645, 0.0981, 0.6108], ["Zn", "1a", 0.1952, 0.7936, 0.8101], ["Zn", "1a", 0.2617, 0.8927, 0.4281], ["Zn", "1a", 0.2663, 0.3842, 0.4275], ["Zn", "1a", 0.5025, 0.2455, 0.9999], ["Zn", "1a", 0.5654, 0.3373, 0.6107], ["Zn", "1a", 0.699, 0.5436, 0.8095], ["Zn", "1a", 0.7024, 0.0444, 0.8065], ["Zn", "1a", 0.7583, 0.6357, 0.4287], ["Zn", "1a", 0.7663, 0.1415, 0.4296], ["In", "1a", 0.0638, 0.5853, 0.6193], ["In", "1a", 0.1293, 0.6915, 0.2167], ["In", "1a", 0.1326, 0.1921, 0.2138], ["In", "1a", 0.2039, 0.2894, 0.8075], ["In", "1a", 0.5019, 0.7479, 0.9929], ["In", "1a", 0.565, 0.8487, 0.6216], ["In", "1a", 0.6324, 0.4391, 0.2168], ["In", "1a", 0.6333, 0.9438, 0.2165], ["O", "1a", 0.0295, 0.0365, 0.7952], ["O", "1a", 0.0328, 0.5568, 0.7819], ["O", "1a", 0.0904, 0.6268, 0.4675], ["O", "1a", 0.0909, 0.131, 0.4671], ["O", "1a", 0.1612, 0.753, 0.9607], ["O", "1a", 0.1762, 0.2567, 0.9619], ["O", "1a", 0.2179, 0.847, 0.6379], ["O", "1a", 0.2367, 0.3227, 0.6457], ["O", "1a", 0.2865, 0.4241, 0.2882], ["O", "1a", 0.2866, 0.9232, 0.2884], ["O", "1a", 0.4778, 0.7101, 0.1407], ["O", "1a", 0.479, 0.2107, 0.1402], ["O", "1a", 0.533, 0.7976, 0.7928], ["O", "1a", 0.551, 0.2972, 0.7954], ["O", "1a", 0.5879, 0.3781, 0.467], ["O", "1a", 0.5902, 0.8801, 0.468], ["O", "1a", 0.6791, 0.0134, 0.9608], ["O", "1a", 0.6822, 0.4984, 0.9599], ["O", "1a", 0.715, 0.5768, 0.6383], ["O", "1a", 0.738, 0.0981, 0.6401], ["O", "1a", 0.7834, 0.6735, 0.2891], ["O", "1a", 0.7885, 0.1733, 0.2896], ["O", "1a", 0.977, 0.4609, 0.1411], ["O", "1a", 0.978, 0.9597, 0.1402]]}}, "notes_on_the_results": {"notes": ["DFT reaches this structure both by itself and after a learned potential has taken the relaxation's first steps. No distortion of lower symmetry was looked for, except any that an order of spins or orbitals brings, so the crystal may be unstable against one.", "Through its 4 to 5 O, each Zn shares edges with 0 to 2 Zn and 0 to 3 In, and corners with 4 to 8 Zn (Zn–O–Zn 104 to 125°) and 2 to 6 In. Through its 5 to 6 O, each In shares edges with 0 to 3 Zn and 0 to 6 In, and corners with 5 to 9 Zn and 0 to 4 In (In–O–In 114 to 178°).", "Another structure of this formula, one from the Materials Project in space group P2_1/m, lies 2 meV per atom below the crystal, which counts as a tie, and has nearly the same volume.", "No moments survive from a start with parallel spins.", "The band gap is direct, at Γ."]}, "run_times": {"relaxation_and_ground_state": ["The learned potential PET-MAD, first guess at the structure, which DFT may not use (44 atoms): 18 s on 4 vCPUs (AMD EPYC).", "r²SCAN single point, 3 runs (44 atoms): from 27 s (24 k-points, spin-polarised) to 37 s (80 k-points) on 16 vCPUs (AMD EPYC), summing to 91 s.", "r²SCAN relaxation, 2 runs (44 atoms): 22 s (12 k-points, 6 steps) and 23 s (24 k-points, 5 steps) on 16 vCPUs (AMD EPYC).", "r²SCAN single point with band energies, 2 runs (44 atoms, 24 k-points): 19 s (bands at 8 k-points) and 76 s (bands at 103 k-points) on 16 vCPUs (AMD EPYC).", "Together these used 63 vCPU-minutes."]}}